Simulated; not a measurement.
{"formula": "LiAl3", "space_group": "Pm-3m", "property": "surface energy and work function", "of": {"face": "(1 0 0)", "termination": "half a plane of LiAl, with 2 Al at 2.00 Å beneath it as cut"}, "method": {"name": "r²SCAN on a slab", "program": "dft", "known_error": "In our r²SCAN tests, work functions were 0.2 eV too low on average and up to 0.7 (37 faces of 16 crystals), and five elements' mean surface energies within 21% of measurement; compounds' are untested."}, "notes": ["The surface stress is rough: in our test on one face of a metal, it went from 0.8 to 1.9 N/m with the mesh and the thickness.", "The cut leaves half of one plane on each side, and a face that ends in a whole plane can have very different values.", "The cut breaks 37.5 Li–Al (2.83 Å) and 25.0 Al–Al (2.83 Å) bonds per nm², for the two new faces together.", "The slab is bare and stoichiometric. A learned potential (PET-OMat) chose its cut and starting positions, from which r²SCAN relaxed it. A reconstruction may have been missed, and no other thickness was tried."], "values": {"surface_energy_J_per_m2": 1.12, "work_function_eV": 3.87, "tensile_surface_stress_averaged_over_directions_N_per_m": 1.2, "outer_atoms_move_out_from_slab_middle_A": {"Li": 0.06, "Al": -0.19}}, "structure": {"cell": {"a": 4}, "sites": [["Li", "1a", 0, 0, 0], ["Al", "3c", 0, 0.5, 0.5]], "relaxed_in": "r²SCAN", "starting_structure": "a calculated one from the Materials Project", "slab": {"atoms": 32, "thickness_A": 16.0, "surface_cell": {"a": 5.66, "b": 5.66, "gamma": 90.0}}}, "ground_state": {"method": "r²SCAN", "program": "dft", "energy_above_hull_meV_per_atom": 12, "magnetic_order": "none"}, "notes_on_the_results": {"notes": ["Another cut of this face gives 1.02 J/m², as the mean of its two sides."]}, "run_times": {"this_property": ["The learned potential PET-OMat, first guess at the structure, which DFT may not use (4 atoms): 10 s on 4 vCPUs (AMD EPYC).", "The learned potential PET-OMat, screening and relaxations of candidate slabs, 3 runs (at most 112 atoms): from 28 s (1 face) to 79 s (8 faces) on 16 vCPUs, summing to 2.6 min.", "r²SCAN relaxation in a fixed cell (28 atoms, 49 k-points, cell with vacuum, 4 steps): 11 s on 16 vCPUs (Intel Xeon).", "r²SCAN single point (28 atoms, 100 k-points, cell with vacuum): 11 s on 16 vCPUs (Intel Xeon).", "r²SCAN single point, 2 runs (4 atoms): 5 s (3,332 k-points) and 8 s (2,900 k-points) on 4 vCPUs (AMD EPYC).", "r²SCAN single point (8 atoms, 1,610 k-points): 3 s on one H100 GPU.", "r²SCAN relaxation in a fixed cell, 5 runs (cell with vacuum): from 8 s (16 atoms, 81 k-points, 4 steps) to 32 s (48 atoms, 35 k-points, 4 steps) on 16 vCPUs (AMD EPYC), summing to 93 s.", "r²SCAN single point, 3 runs: from 13 s (4 atoms, 3,220 k-points) to 28 s (16 atoms, 196 k-points, cell with vacuum) on 4 vCPUs (AMD EPYC), summing to 56 s.", "r²SCAN single point, 4 runs (cell with vacuum): from 20 s (24 atoms, 140 k-points) to 30 s (48 atoms, 70 k-points) on 16 vCPUs (AMD EPYC), summing to 99 s.", "Together these used 1.7 vCPU-hours and 3 s of an H100.", "These runs were for 6 cuts of its faces together."]}}